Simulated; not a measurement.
{"formula": "Sc2Pt4Ga3", "space_group": "C2/m", "property": "relaxed structure and formation energy", "method": {"name": "r²SCAN", "program": "our DFT code", "known_error": "On alloys and other crystals with few anions or none in our tests, it missed measured formation enthalpies by 0.05 eV per atom and volumes by 1.5% on average. Its competing phases and elements may have used any of our builds. Put on one zero, their energies agreed within 0.13 meV per atom in nine of ten, but about one magnetic run in fifty ended in another state."}, "notes": ["DFT took every step of the relaxation. No distortion of lower symmetry was looked for, except any that an order of spins or orbitals brings, so the crystal may be unstable against one.", "The values with spin–orbit coupling rest on a further run, with no atom moved. All the others leave it out. In our tests on six compounds, our DFT code and VASP differed by 0.01 eV per atom on average in the coupling's effect on the formation energy.", "The hull is built from a list of measured and predicted phases of these elements, in the same method. Most of those were relaxed by a learned potential and then loosely by DFT, which in a few left the potential's cell as it was.", "In our tests the cohesive energies of 22 transition metals missed by 0.4 eV per atom on average, and a compound carries its elements' errors in proportion.", "The states at the Fermi level are averaged over about 0.1 eV.", "A label such as Pt1 counts that element's sites, in the structure's order.", "The formation energy is relative to hcp Sc (ferromagnetic in r²SCAN, unlike the real metal; the moments lower that metal by about 40 meV per Sc atom), fcc Pt and α-Ga.", "Our list of phases has no other structure of this formula, so none was compared."], "caution": "Some of these results are doubtful; see the notes after them.", "values": {"formation_energy_eV_per_atom": -0.98, "energy_above_hull_meV_per_atom": 96, "cohesive_energy_eV_per_atom": 5.35, "band_gap_eV": 0.0, "states_at_fermi_level_per_eV_per_atom": 0.26, "unenhanced_sommerfeld_coefficient_mJ_per_K2_per_mol_of_atoms": 0.6, "density_g_per_cm3": 11.76, "volume_Å3_per_atom": 16.94, "magnetic_order": "none", "formation_energy_with_spin_orbit_eV_per_atom": -0.954, "band_gap_with_spin_orbit_eV": 0.0, "states_at_fermi_level_with_spin_orbit_per_eV_per_atom": 0.26, "dimensions_of_bonding": 3, "is_polar": false, "nearest_neighbours_Å": {"Pt–Ga": 2.46, "Sc–Pt": 2.72}, "neighbours": {"Sc": "7 Pt at 2.72 to 2.80 Å and 5 Ga (2 at 3.03, 2 at 3.05 and 1 at 3.21 Å)", "Pt1": "5 Ga at 2.46 to 2.89 Å, 3 Sc (2 at 2.72 and 1 at 2.74 Å) and 2 Pt at 3.02 Å", "Pt2": "4 Ga (1 at 2.61, 1 at 2.62 and 2 at 2.86 Å), 4 Sc (3 at 2.78 and 1 at 2.80 Å) and 4 Pt (2 at 2.95 and 2 at 3.02 Å)", "Ga1": "8 Pt (2 at 2.61, 2 at 2.65 and 4 at 2.86 Å) and 4 Sc at 3.03 Å [cuboctahedron]", "Ga2": "5 Pt at 2.46 to 2.89 Å, 3 Ga (2 at 3.04 and 1 at 3.07 Å) and 3 Sc (2 at 3.05 and 1 at 3.21 Å)"}, "lowest_mixture_of_other_formulas": [{"formula": "Sc4Pt7Ga6", "space_group": "Im-3m", "share_of_atoms": 0.756, "formation_energy_eV_per_atom": -1.093, "structure_is_from": "Alexandria"}, {"formula": "ScPt3Ga2", "space_group": "P6_3/mmc", "share_of_atoms": 0.2, "formation_energy_eV_per_atom": -1.0, "structure_is_by_analogy": true}, {"formula": "ScPt3", "space_group": "Pm-3m", "share_of_atoms": 0.044, "formation_energy_eV_per_atom": -1.119, "structure_is_from": "the Materials Project"}], "energy_above_that_mixture_meV_per_atom": 96}, "structure": {"cell": {"a": 8.124, "b": 4.373, "c": 8.816, "beta": 103.19}, "sites": [["Sc", "4i", 0.429, 0, 0.2143], ["Pt", "4i", 0.1272, 0, 0.3043], ["Pt", "4i", 0.2757, 0, 0.8956], ["Ga", "2a", 0, 0, 0], ["Ga", "4i", 0.1849, 0, 0.5912]], "relaxed_in": "r²SCAN", "before_relaxation": {"source": "a calculated one from the Alexandria database", "space_group": "C2/m", "cell": {"a": 8.191, "b": 4.391, "c": 8.921, "beta": 103.49}, "sites": [["Sc", "4i", 0.429, 0, 0.2146], ["Pt", "4i", 0.1283, 0, 0.3049], ["Pt", "4i", 0.2785, 0, 0.8971], ["Ga", "2a", 0, 0, 0], ["Ga", "4i", 0.1822, 0, 0.5918]]}}, "notes_on_the_results": {"notes": ["Started from a learned potential's guess instead, DFT relaxes the crystal into another form, which isn't clearly lower.", "No lower state came from starting with parallel spins."]}, "run_times": {"relaxation_and_ground_state": ["The learned potential PET-MAD, first guess at the structure, which DFT may not use (9 atoms): 10 s on 4 vCPUs (AMD EPYC).", "Our DFT code, r²SCAN single point, 8 runs (9 atoms): from 10 s (64 k-points, spin-polarised) to 34 s (200 k-points, spin-polarised, light settings) on 4 vCPUs (Intel Xeon), summing to 2.2 min.", "Our DFT code, r²SCAN single point, 10 runs: from 7 s (9 atoms, 240 k-points, spin-polarised, light settings) to 50 s (18 atoms, 120 k-points, spin-polarised, light settings) on 16 vCPUs, summing to 2.8 min.", "Our DFT code, r²SCAN relaxation, 2 runs (9 atoms, 288 k-points): 7 s (5 steps) and 10 s (8 steps) on 16 vCPUs (AMD EPYC).", "Our DFT code, r²SCAN relaxation (9 atoms, 96 k-points, 5 steps): 17 s on 4 vCPUs (Intel Xeon).", "Our DFT code, r²SCAN single point with band energies (9 atoms, 300 k-points, bands at 414 k-points): 9 s on 16 vCPUs (AMD EPYC).", "Our DFT code, r²SCAN single point with density of states (9 atoms, 144 k-points, 1,152-point k-mesh for the density of states): 5 s on 16 vCPUs (AMD EPYC).", "Our DFT code, r²SCAN+SOC single point with density of states (9 atoms, 144 k-points, 1,152-point k-mesh for the density of states): 64 s on 16 vCPUs (Intel Xeon).", "Together these used 81 vCPU-minutes."]}}